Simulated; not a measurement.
{"material": "CuPd(110) on B-ended TaB₂(0001) (aluminium diboride structure)", "family": "metal films on borides", "design": {"metal": "CuPd(110)", "substrate": "TaB2(0001):B"}, "interface": "CuPd(110) on B-ended TaB₂(0001) (aluminium diboride structure)", "metal_structure": "caesium chloride", "model": "A clean film on a clean face, at 0 K. It is strained to a common cell with at least six of its atoms to a layer, and never to a smaller one or a multiple of that, even where the two lattices match, so it usually meets the face at many different sites. The work of adhesion is the work to part them, or twice the metal's surface energy if that is less. The contact angle follows from it by the Young–Dupré equation.", "method": "r²SCAN+rVV10 with PAW at 450 eV, in the DFT code. The learned potential PET-MAD searched for the face's reconstruction and the film's placing, and DFT relaxed the lowest that it found, with the ceramic's lower half held and the film's outer layers rigid. There is no dipole correction. Each material's crystal and surface energy, and an insulator's band edges, were calculated once beforehand, and aren't among this design's timed runs.", "check_against_measurements": {"summary": "The work of adhesion was compared with published wetting, mostly read at second hand (Samsonov 1973, Passerone 2006 and 2007, and others). Nearly all is of liquid drops, whose works were divided by 0.78, the median ratio of the liquids' measured tensions to the calculated surface energies. On 18 pairs, changes were 1.21 J/m² off, against 1.36 for predicting none. All 18 were calculated to wet fully, though 13 were measured at over 90°, perhaps on oxidised faces. Each value is then twice the metal's surface energy, whatever the substrate. With one disputed pair, Cu on TiB₂, the method is no better than predicting no change. The height is unchecked. Those pairs are all on TiB₂, ZrB₂ and HfB₂, so the other borides are unchecked, as are films of Sb, Bi and compounds.", "properties": {"work of adhesion": {"bar": "missed, with an error in a change of 1.21 J/m² where at most 0.45 was allowed, and 55% of signs right where 80% were needed", "least_change_taken_as_resolved": "1.3 J/m²"}}}, "known_limit": "The work to part is the strained film's, while the metal's surface energy is the unstrained one. The contact angle, the cap on the work of adhesion and any interface energy therefore mix the two, and may be biased where the strain changes the film's area by over 5%, as it does in this cell. The size of that bias wasn't calculated.", "warnings": ["The film is perfectly ordered, and none of its elements is let gather at a face. Its contact angle is only formal."], "work_of_adhesion_J_per_m2": 3.57, "work_to_part_J_per_m2": 3.57, "work_to_part_before_sides_relax_J_per_m2": 3.69, "work_to_part_by_PET_MAD_J_per_m2": 2.86, "given_back_as_sides_relax_J_per_m2": {"film": 0.03, "ceramic": 0.09}, "contact_angle_degrees": 34, "metal_surface_energy_J_per_m2": 1.95, "ceramic_surface_energy_mean_of_both_faces_J_per_m2": 2.98, "first_layer_above_highest_ceramic_atom_angstrom": 1.82, "first_layer_to_nearest_ceramic_atom": {"Cu–B": {"least_angstrom": 2.04, "mean_angstrom": 2.07, "film_atoms": 6, "film_atoms_near_the_least": 6, "near_means_within_angstrom": 0.35}, "Cu–Ta": {"least_angstrom": 3.53, "mean_angstrom": 3.71, "film_atoms": 6, "film_atoms_near_the_least": 6, "near_means_within_angstrom": 0.35}, "Pd–B": {"least_angstrom": 2.1, "mean_angstrom": 2.14, "film_atoms": 6, "film_atoms_near_the_least": 6, "near_means_within_angstrom": 0.35}, "Pd–Ta": {"least_angstrom": 3.54, "mean_angstrom": 3.75, "film_atoms": 6, "film_atoms_near_the_least": 5, "near_means_within_angstrom": 0.35}}, "in_the_top_angstrom_of_a_cell_of_the_bare_face": "2 B", "area_angstrom2": 82.5, "film_principal_strains": [0.062, 0.0406], "angle_as_laid_between_film_shortest_in_plane_bond_and_face_shortest_repeat_degrees": 19.1, "k_mesh": [5, 2, 1], "crystals": ["CuPd is indexed in Pm-3m, with a = 2.966 Å, as DFT relaxed it. It started from the Crystallography Open Database's entry 9008813, which PET-MAD relaxed first."], "structure_relaxed_by_PET_MAD": {"cell_angstrom": [[4.629, 2.673, 0.0], [-7.716, 13.364, 0.0], [0.0, 0.0, 27.229]], "elements": ["B", "B", "B", "B", "B", "B", "B", "B", "B", "B", "B", "B", "B", "B", "B", "B", "B", "B", "B", "B", "Ta", "Ta", "Ta", "Ta", "Ta", "Ta", "Ta", "Ta", "Ta", "Ta", "B", "B", "B", "B", "B", "B", "B", "B", "B", "B", "B", "B", "B", "B", "B", "B", "B", "B", "B", "B", "Ta", "Ta", "Ta", "Ta", "Ta", "Ta", "Ta", "Ta", "Ta", "Ta", "B", "B", "B", "B", "B", "B", "B", "B", "B", "B", "B", "B", "B", "B", "B", "B", "B", "B", "B", "B", "Ta", "Ta", "Ta", "Ta", "Ta", "Ta", "Ta", "Ta", "Ta", "Ta", "Pd", "Pd", "Pd", "Pd", "Pd", "Pd", "Cu", "Cu", "Cu", "Cu", "Cu", "Cu", "Pd", "Pd", "Pd", "Pd", "Pd", "Pd", "Cu", "Cu", "Cu", "Cu", "Cu", "Cu", "Pd", "Pd", "Pd", "Pd", "Pd", "Pd", "Cu", "Cu", "Cu", "Cu", "Cu", "Cu", "Pd", "Pd", "Pd", "Pd", "Pd", "Pd", "Cu", "Cu", "Cu", "Cu", "Cu", "Cu"], "positions_angstrom": [[-1.545, 11.576, 13.709], [-4.619, 11.588, 13.549], [-0.011, 8.91, 13.588], [-3.079, 8.928, 13.692], [1.536, 6.249, 13.557], [-1.536, 6.207, 13.668], [3.099, 3.588, 13.694], [-0.004, 3.559, 13.716], [-3.077, 14.203, 13.661], [1.546, 0.881, 13.629], [-4.633, 9.821, 13.662], [-3.086, 12.449, 13.582], [-3.09, 7.126, 13.701], [-1.535, 9.8, 13.563], [-1.56, 4.432, 13.579], [0.01, 7.127, 13.711], [0.007, 1.786, 13.602], [1.538, 4.499, 13.647], [-6.152, 12.461, 13.693], [3.08, 1.77, 13.709], [-6.168, 10.696, 11.987], [-4.628, 13.376, 11.994], [-4.626, 8.018, 11.997], [-3.088, 10.682, 11.99], [-3.084, 5.36, 11.994], [-1.549, 8.015, 12.005], [-1.545, 2.666, 11.989], [-0.009, 5.34, 11.989], [-0.006, -0.004, 12.021], [1.548, 2.676, 12.018], [-1.542, 11.583, 10.332], [-4.629, 11.586, 10.325], [-0.003, 8.911, 10.332], [-3.084, 8.908, 10.329], [1.542, 6.237, 10.328], [-1.546, 6.237, 10.329], [3.089, 3.562, 10.336], [0.002, 3.563, 10.337], [-3.088, 14.258, 10.331], [1.539, 0.895, 10.337], [-4.628, 9.801, 10.327], [-3.087, 12.475, 10.327], [-3.088, 7.13, 10.328], [-1.54, 9.798, 10.33], [-1.545, 4.454, 10.325], [-0.002, 7.128, 10.335], [0.004, 1.779, 10.335], [1.545, 4.453, 10.331], [-6.175, 12.476, 10.337], [3.084, 1.786, 10.336], [-6.172, 10.691, 8.665], [-4.629, 13.364, 8.665], [-4.629, 8.018, 8.665], [-3.086, 10.691, 8.665], [-3.086, 5.346, 8.665], [-1.543, 8.018, 8.665], [-1.543, 2.673, 8.665], [0.0, 5.346, 8.665], [0.0, 0.0, 8.665], [1.543, 2.673, 8.665], [-1.544, 11.582, 7.003], [-4.63, 11.582, 7.003], [-0.001, 8.909, 7.003], [-3.087, 8.909, 7.003], [1.542, 6.236, 7.003], [-1.544, 6.236, 7.003], [3.085, 3.563, 7.003], [-0.001, 3.563, 7.003], [-3.087, 14.254, 7.003], [1.542, 0.89, 7.003], [-4.629, 9.801, 7.002], [-3.086, 12.474, 7.002], [-3.086, 7.128, 7.002], [-1.542, 9.801, 7.002], [-1.542, 4.455, 7.002], [0.001, 7.128, 7.002], [0.001, 1.782, 7.002], [1.544, 4.455, 7.002], [-6.172, 12.474, 7.002], [3.087, 1.782, 7.002], [-1.543, 13.364, 5.5], [-4.63, 13.364, 5.5], [-0.0, 10.691, 5.5], [-3.086, 10.691, 5.5], [1.543, 8.018, 5.5], [-1.543, 8.018, 5.5], [3.086, 5.345, 5.5], [-0.0, 5.345, 5.5], [4.629, 2.673, 5.5], [1.543, 2.673, 5.5], [0.689, 8.743, 15.605], [-4.103, 20.783, 15.61], [-2.002, 10.114, 15.612], [-3.032, 15.43, 15.482], [-0.285, 14.096, 15.634], [-5.982, 16.774, 15.529], [0.302, 11.462, 15.503], [3.028, 10.054, 15.437], [-2.588, 12.739, 15.559], [-3.688, 18.097, 15.56], [-0.726, 16.798, 15.565], [-6.418, 19.464, 15.586], [1.693, 10.767, 17.568], [-0.169, 6.768, 17.588], [-1.141, 12.114, 17.593], [-2.19, 17.466, 17.594], [-3.992, 13.443, 17.608], [-5.008, 18.786, 17.621], [-0.634, 9.458, 17.67], [2.157, 8.076, 17.624], [1.175, 13.45, 17.632], [-4.488, 16.113, 17.563], [-1.699, 14.81, 17.625], [-2.688, 20.129, 17.631], [0.772, 8.772, 19.632], [-4.114, 20.799, 19.632], [-2.057, 10.108, 19.632], [-3.085, 15.454, 19.632], [-0.256, 14.118, 19.632], [-5.914, 16.79, 19.632], [0.258, 11.445, 19.632], [3.087, 10.108, 19.632], [-2.571, 12.781, 19.632], [-3.6, 18.127, 19.632], [-0.771, 16.79, 19.632], [-6.429, 19.463, 19.632], [1.673, 10.776, 21.729], [-0.128, 6.767, 21.729], [-1.156, 12.113, 21.729], [-2.185, 17.458, 21.729], [-3.986, 13.449, 21.729], [-5.014, 18.795, 21.729], [-0.642, 9.44, 21.729], [2.187, 8.104, 21.729], [1.158, 13.449, 21.729], [-4.5, 16.122, 21.729], [-1.671, 14.786, 21.729], [-2.699, 20.131, 21.729]]}, "structure_relaxed_by_DFT": {"cell_angstrom": [[4.629, 2.673, 0.0], [-7.716, 13.364, 0.0], [0.0, 0.0, 27.229]], "elements": ["B", "B", "B", "B", "B", "B", "B", "B", "B", "B", "B", "B", "B", "B", "B", "B", "B", "B", "B", "B", "Ta", "Ta", "Ta", "Ta", "Ta", "Ta", "Ta", "Ta", "Ta", "Ta", "B", "B", "B", "B", "B", "B", "B", "B", "B", "B", "B", "B", "B", "B", "B", "B", "B", "B", "B", "B", "Ta", "Ta", "Ta", "Ta", "Ta", "Ta", "Ta", "Ta", "Ta", "Ta", "B", "B", "B", "B", "B", "B", "B", "B", "B", "B", "B", "B", "B", "B", "B", "B", "B", "B", "B", "B", "Ta", "Ta", "Ta", "Ta", "Ta", "Ta", "Ta", "Ta", "Ta", "Ta", "Pd", "Pd", "Pd", "Pd", "Pd", "Pd", "Cu", "Cu", "Cu", "Cu", "Cu", "Cu", "Pd", "Pd", "Pd", "Pd", "Pd", "Pd", "Cu", "Cu", "Cu", "Cu", "Cu", "Cu", "Pd", "Pd", "Pd", "Pd", "Pd", "Pd", "Cu", "Cu", "Cu", "Cu", "Cu", "Cu", "Pd", "Pd", "Pd", "Pd", "Pd", "Pd", "Cu", "Cu", "Cu", "Cu", "Cu", "Cu"], "positions_angstrom": [[-1.546, 11.578, 13.697], [-4.627, 11.593, 13.525], [0.001, 8.912, 13.552], [-3.075, 8.928, 13.668], [1.549, 6.25, 13.522], [-1.527, 6.212, 13.64], [3.1, 3.593, 13.666], [-0.002, 3.562, 13.701], [-3.081, 14.209, 13.619], [1.554, 0.883, 13.576], [-4.634, 9.826, 13.636], [-3.09, 12.456, 13.542], [-3.081, 7.127, 13.669], [-1.532, 9.805, 13.535], [-1.544, 4.438, 13.544], [0.017, 7.135, 13.698], [-0.003, 1.796, 13.552], [1.546, 4.498, 13.618], [-6.155, 12.47, 13.686], [3.08, 1.766, 13.674], [-6.169, 10.689, 11.942], [-4.621, 13.37, 11.943], [-4.623, 8.018, 11.956], [-3.087, 10.687, 11.941], [-3.077, 5.354, 11.946], [-1.543, 8.021, 11.963], [-1.546, 2.671, 11.938], [0.002, 5.352, 11.943], [-0.001, 0.005, 11.976], [1.548, 2.667, 11.97], [-1.54, 11.581, 10.322], [-4.629, 11.583, 10.309], [-0.001, 8.911, 10.318], [-3.081, 8.908, 10.317], [1.544, 6.237, 10.307], [-1.545, 6.237, 10.317], [3.09, 3.562, 10.325], [0.004, 3.563, 10.329], [-3.088, 14.256, 10.318], [1.541, 0.893, 10.317], [-4.624, 9.802, 10.316], [-3.085, 12.474, 10.308], [-3.087, 7.13, 10.318], [-1.538, 9.799, 10.316], [-1.541, 4.456, 10.31], [0.0, 7.129, 10.323], [0.005, 1.78, 10.315], [1.548, 4.454, 10.318], [-6.174, 12.475, 10.329], [3.086, 1.784, 10.325], [-6.172, 10.691, 8.665], [-4.629, 13.364, 8.665], [-4.629, 8.018, 8.665], [-3.086, 10.691, 8.665], [-3.086, 5.346, 8.665], [-1.543, 8.018, 8.665], [-1.543, 2.673, 8.665], [0.0, 5.346, 8.665], [0.0, 0.0, 8.665], [1.543, 2.673, 8.665], [-1.544, 11.582, 7.003], [-4.63, 11.582, 7.003], [-0.001, 8.909, 7.003], [-3.087, 8.909, 7.003], [1.542, 6.236, 7.003], [-1.544, 6.236, 7.003], [3.085, 3.563, 7.003], [-0.001, 3.563, 7.003], [-3.087, 14.254, 7.003], [1.542, 0.89, 7.003], [-4.629, 9.801, 7.002], [-3.086, 12.474, 7.002], [-3.086, 7.128, 7.002], [-1.542, 9.801, 7.002], [-1.542, 4.455, 7.002], [0.001, 7.128, 7.002], [0.001, 1.782, 7.002], [1.544, 4.455, 7.002], [-6.172, 12.474, 7.002], [3.087, 1.782, 7.002], [-1.543, 13.364, 5.5], [-4.63, 13.364, 5.5], [-0.0, 10.691, 5.5], [-3.086, 10.691, 5.5], [1.543, 8.018, 5.5], [-1.543, 8.018, 5.5], [3.086, 5.345, 5.5], [-0.0, 5.345, 5.5], [4.629, 2.673, 5.5], [1.543, 2.673, 5.5], [0.683, 8.722, 15.554], [-4.119, 20.752, 15.58], [-2.048, 10.086, 15.56], [-3.102, 15.386, 15.455], [-0.326, 14.088, 15.596], [-5.953, 16.794, 15.504], [0.244, 11.436, 15.449], [3.03, 10.02, 15.426], [-2.614, 12.718, 15.513], [-3.643, 18.101, 15.509], [-0.801, 16.762, 15.511], [-6.454, 19.447, 15.533], [1.658, 10.757, 17.503], [-0.163, 6.753, 17.53], [-1.178, 12.097, 17.53], [-2.207, 17.456, 17.535], [-4.017, 13.436, 17.542], [-5.02, 18.784, 17.553], [-0.662, 9.431, 17.588], [2.154, 8.089, 17.564], [1.14, 13.428, 17.57], [-4.508, 16.107, 17.525], [-1.722, 14.796, 17.568], [-2.698, 20.116, 17.575], [0.758, 8.774, 19.542], [-4.128, 20.801, 19.542], [-2.071, 10.11, 19.542], [-3.1, 15.456, 19.542], [-0.27, 14.119, 19.542], [-5.929, 16.792, 19.542], [0.244, 11.446, 19.542], [3.073, 10.11, 19.542], [-2.585, 12.783, 19.542], [-3.614, 18.128, 19.542], [-0.785, 16.792, 19.542], [-6.443, 19.464, 19.542], [1.658, 10.778, 21.639], [-0.142, 6.769, 21.639], [-1.171, 12.114, 21.639], [-2.199, 17.46, 21.639], [-4.0, 13.451, 21.639], [-5.028, 18.796, 21.639], [-0.656, 9.442, 21.639], [2.173, 8.105, 21.639], [1.144, 13.451, 21.639], [-4.514, 16.124, 21.639], [-1.685, 14.787, 21.639], [-2.714, 20.133, 21.639]]}, "run_times": ["search of a film's placings with PET-MAD (138 atoms): 72 s on 16 vCPUs (AMD EPYC).", "r²SCAN+rVV10 relaxation of a slab, 5 runs (48 to 138 atoms): 55 to 339 s each on 16 vCPUs (AMD EPYC, Intel Xeon)."]}